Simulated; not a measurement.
{"property": "migration barrier of a dopant or an impurity", "host": "Si", "host_structure": "diamond-cubic", "guest": "N", "defect": "interstitial N", "charge": 1, "unpaired_electrons": 0, "choice_of_charge": "A rough first look in r²SCAN tried the charges +3, +1, 0 and −1, and set aside +3, for which it had no lowest form that held its carriers. This one was taken as the lowest of the rest over part of the gap. It needn't be the stable one at a given Fermi level.", "definition": "The highest point of the lowest path that was found on which the guest can travel without end in at least one direction, counted from the defect's lowest form (a form is a relaxed local minimum), at a fixed charge and spin. As for diffusion in equilibrium, the path needn't pass through that form, though a guest that starts there has to get out of it first. The guest may take a host atom's site while that atom stays beside it (within 3.3 Å for the lowest form, unless the path has a lower one, and about 4.7 Å on the way, or 0.3 Å more in the larger cell). It leaves out the energy to form the defect, and any trapping at others.", "method": "Plane-wave PAW DFT in our DFT code, on the host's r²SCAN lattice, with the supercell fixed and all atoms free. Forms were relaxed from many starts and joined by climbing-image elastic bands, in r²SCAN at 420 eV, in 64 sites with 2×2×2 k-points. The search then went on from its low forms and hops in 216 sites with one mean-value k-point. In all it took 82 relaxations and 53 bands in r²SCAN. r²SCAN's barrier is from single points on the deciding structures, at 520 eV with 2×2×2 k-points. HSE06's adds to each of those the change from r²SCAN to HSE06 in the 64-site cell, where both relaxed the forms and the bands. HSE06 had no search of its own. The barrier has no spin polarisation. Single points at 420 eV, with the searches' k-points, then tested the lowest form and the highest saddle against r²SCAN's triplet and, if that lay under 2.5 eV above, against a start with opposite spins. Warnings about magnetism can come from those. A charged cell has a uniform background, and no correction, which would nearly cancel in a barrier. There is no zero-point, thermal, spin–orbit or added dispersion term.", "known_errors": "Against measured barriers of interstitials, r²SCAN missed 13 in covalent semiconductors, mostly silicon, by 0.11 eV on average (at worst 0.75 too low); 5 of H, Li and He in TiO₂, SnO₂ and In₂O₃ by 0.42 eV on average (at worst 1.15 too low); and 10 loosely measured ones, most in nitrides, by 0.43 eV on average (at worst 1.15 too low). HSE06 did about as well. None was of a halogen or in HfO₂, ZrO₂ or Al₂O₃, and a measured barrier can include trapping or be along a harder direction. The search can miss a lower form or path. A second one, with other random starts and twice the effort, moved 3 of 97 barriers by over 0.1 eV. VASP, on the same structures, came within 0.02 eV of 18 r²SCAN barriers of closed-shell defects in hosts with a gap, on average, and 0.11 at worst.", "doubts": ["Some of these results are doubtful; see the notes after them."], "migration_barrier_eV": {"r2SCAN": 1.08, "HSE06": 1.44}, "r2SCAN_barrier_is_for_travel": "along [0 1 1]", "directions": {"about": "These are r²SCAN's as relaxed, and those by extent count from form A. Directions and planes are in the conventional cell, and stand for their equivalents, which together may span more dimensions than one path does. All but the lowest had a lighter search, and so are upper bounds.", "r2SCAN_barriers_by_extent_of_travel_eV": {"along [0 1 1]": 1.08, "in all three dimensions": 1.13}}, "path": {"about": "Structures and energies here are r²SCAN's as relaxed, before the final single points, and energies count from form A. A letter stands for all of a form's copies by symmetry, and a hop may be taken either way. Up to five of the lowest forms are listed, with those on the path. Other atoms than those named may lie well off their sites.", "forms": {"A": {"r2SCAN_energy_eV": 0.0, "is": "N between the sites. Nearest to the guest are 3 Si at 1.70 to 1.78 Å."}, "B": {"r2SCAN_energy_eV": 1.02, "is": "N between the sites. Nearest to the guest are 2 Si at 1.65 Å."}}, "hops": [{"hop": 1, "between": ["A", "A"], "largest_moves": "N by 2.1 Å", "r2SCAN_energies_along_it_eV": [0.0, 0.35, 1.08, 1.02, 1.04, 1.02, 0.98, 0.23, 0.0], "is_the_highest": true}], "a_sequence_of_hops_that_repeats": [1], "at_the_highest_saddle": "Nearest to the guest are 2 Si at 1.65 to 1.69 Å."}, "r2SCAN_as_relaxed_by_sites_in_the_supercell_eV": {"64": 1.14, "216": 1.08}, "structures": {"about": "The cells are the host's r²SCAN ones. The atoms are those within 4.5 Å of the guest, in Å from it, as r²SCAN relaxed them. The saddle needn't lie beside the lowest form.", "space_group": "Fd-3m (227)", "conventional_cell_ang": [[5.444, 0.0, 0.0], [0.0, 5.444, 0.0], [0.0, 0.0, 5.444]], "supercell_ang": [[0.0, -16.332, 0.0], [-16.332, 0.0, 0.0], [0.0, 0.0, -16.332]], "lowest_form": ["N 0.00 0.00 0.00", "Si 1.70 0.00 0.01", "Si -0.55 -1.20 -1.20", "Si -0.55 1.20 1.20", "Si -1.75 2.76 -0.04", "Si -1.75 -0.05 2.77", "Si -1.75 0.04 -2.77", "Si -1.75 -2.77 0.04", "Si 2.63 1.47 -1.48", "Si 2.63 -1.48 1.48", "Si -3.10 1.39 -1.39", "Si -3.10 -1.40 1.39", "Si 1.04 2.54 2.55", "Si 1.04 -2.55 -2.54", "Si 1.05 2.72 -2.72", "Si 1.05 -2.73 2.72", "Si -0.31 4.08 -1.36", "Si -0.31 1.36 -4.08", "Si -0.31 -1.36 4.08", "Si -0.31 -4.09 1.36", "Si -4.41 0.00 0.00"], "highest_saddle": ["N 0.00 0.00 0.00", "Si 1.43 -0.77 -0.33", "Si -0.54 0.87 1.34", "Si -0.28 -1.99 -1.50", "Si -1.77 2.27 -0.05", "Si 2.61 0.77 -1.61", "Si -1.72 -0.58 2.71", "Si -1.61 -0.56 -2.80", "Si -2.99 0.79 -1.43", "Si 2.55 -2.02 1.28", "Si 1.05 2.10 2.61", "Si -1.61 -3.30 -0.07", "Si 1.09 2.12 -2.80", "Si -0.28 3.48 -1.43", "Si -3.00 -1.95 1.27", "Si -0.25 0.77 -4.18", "Si 1.10 -3.30 2.62", "Si 3.83 2.11 -0.10", "Si -4.35 -0.58 -0.09", "Si 2.43 3.46 1.25", "Si -0.27 -1.94 3.98"]}, "notes_on_the_results": {"doubts": ["The lowest form's or the saddle's largest moves, in the smaller cell and then in HSE06, add up to over 0.8 Å, so HSE06's value is less sure."]}, "warnings_in_any_run_including_those_set_aside": {"cutoff_below_recommended": "The cutoff of 420 eV is below the recommended 500 eV.", "lost_moment": "An atom or the cell lost its initial magnetic moment.", "changed_spin": "The magnetic moment of an atom or the cell changed by 0.0 Bohr magnetons between two SCF runs.", "neb_end_point": "The last end point has a residual force of 0.0693 eV/Å, so the barrier from this end point is underestimated.", "neb_electronic_states": "The barrier may be based on energies from two different electronic states.", "gap_may_close": "The band gap may be spurious or overestimated because this calculation uses exact exchange with too few k-points.", "excitonic_instability": "This calculation may have missed a lower-energy state that has a band gap or unpaired electrons."}, "run_times": ["a first look at one charge, with several r²SCAN relaxations side by side, in our DFT code (65 atoms): 313 s on 16 vCPUs (AMD EPYC).", "a stretch of the search, which is many r²SCAN relaxations and elastic bands, in our DFT code, 4 runs (65 to 217 atoms): 743 to 6,534 s each on 16 vCPUs (AMD EPYC).", "r²SCAN single point, in our DFT code, 2 runs (65 atoms): 26 to 65 s each on 16 vCPUs (AMD EPYC).", "r²SCAN single point, at the higher cutoff and on the finer mesh, in our DFT code, 2 runs (217 atoms): 139 to 161 s each on 16 vCPUs (AMD EPYC).", "relaxations in r²SCAN and then in HSE06, in our DFT code (65 atoms): 101 s on 16 vCPUs (AMD EPYC).", "elastic bands in r²SCAN and then in HSE06, with their ends' relaxations, in our DFT code (65 atoms): 1,150 s on 16 vCPUs (AMD EPYC).", "HSE06 single point, in our DFT code (65 atoms): 89 s on 16 vCPUs (AMD EPYC).", "r²SCAN single points that test a closed shell against spin-polarised states, in our DFT code (217 atoms): 407 s on 16 vCPUs (AMD EPYC).", "r²SCAN and HSE06 single points that test a closed shell against spin-polarised states, in our DFT code, 2 runs (65 atoms): 499 to 569 s each on 16 vCPUs (AMD EPYC)."]}